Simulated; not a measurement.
{"material": "amorphous Si₂₃Sb₂₁Ag₅Te₅₁", "nominal_atomic_percent": {"Ag": 5.0, "Sb": 21.0, "Si": 23.0, "Te": 51.0}, "how_its_cells_were_made": "The learned potential PET-MAD-S 1.6 cooled 6 melts of about 100 atoms (starting temperature 1400 to 1500 K) at 15 to 17 K/ps, under 1 GPa and with its pressure corrected to DFT's, to 45% of their starting temperature, and then to 300 K in a few ps. VASP, in r²SCAN+rVV10 without spin, then relaxed each glass's atoms and volume at 0 K. The melts were cooled under a load, which was chosen to bring six trial glasses near their measured densities. So fast a quench leaves more disorder than a real glass has, and the composition may really crystallise or unmix.", "cell": "Number 5 of 6. One cell's values scatter about the glass's.", "atoms_in_the_cell": {"Ag": 5, "Sb": 21, "Si": 23, "Te": 51}, "structure": {"method": "A learned potential's quench, last relaxed in r²SCAN+rVV10 by our DFT code.", "cubic_cell_side_angstrom": 14.898, "positions_angstrom": {"Ag": [[11.71, 7.86, 0.91], [13.31, 0.39, 5.23], [8.89, 8.86, 0.59], [0.52, 9.9, 14.5], [7.9, 3.37, 3.52]], "Sb": [[1.48, 3.61, 7.32], [6.68, 7.15, 11.41], [11.35, 1.36, 2.98], [1.97, 3.93, 0.57], [10.34, 14.04, 6.71], [4.25, 10.46, 11.82], [12.47, 14.24, 1.13], [2.5, 13.31, 10.08], [1.58, 14.19, 2.47], [8.75, 0.35, 2.18], [2.27, 10.14, 6.57], [1.41, 13.9, 12.78], [10.41, 4.83, 12.97], [9.6, 5.51, 7.01], [8.74, 6.96, 4.64], [3.5, 7.47, 1.81], [9.34, 9.04, 10.15], [2.15, 1.93, 3.65], [4.83, 3.62, 0.87], [2.9, 6.72, 10.8], [10.32, 11.2, 12.94]], "Si": [[2.98, 1.1, 12.93], [4.77, 4.19, 13.24], [7.7, 10.81, 6.51], [13.2, 9.77, 6.13], [14.09, 3.38, 6.15], [6.47, 4.93, 10.09], [5.69, 10.57, 5.23], [0.22, 6.68, 4.91], [0.16, 9.16, 2.71], [10.86, 3.62, 1.6], [12.59, 8.94, 8.25], [5.38, 7.69, 14.89], [14.53, 8.99, 9.56], [7.45, 4.37, 7.99], [9.13, 10.82, 4.64], [2.53, 3.4, 12.95], [12.19, 14.43, 12.07], [8.96, 13.26, 11.99], [8.85, 1.28, 6.17], [11.46, 7.49, 9.84], [0.29, 9.04, 5.08], [5.66, 13.69, 12.46], [4.54, 6.49, 13.04]], "Te": [[10.16, 3.29, 5.31], [0.01, 0.67, 0.52], [7.8, 13.06, 7.57], [10.37, 14.59, 10.33], [1.69, 9.42, 12.15], [2.31, 5.29, 5.19], [4.97, 8.48, 9.66], [0.84, 4.65, 11.58], [12.77, 1.77, 7.52], [14.37, 2.85, 3.64], [7.64, 14.67, 13.63], [7.14, 10.39, 3.09], [10.41, 7.58, 13.33], [7.04, 0.8, 4.44], [1.98, 6.57, 14.46], [7.9, 8.55, 7.68], [14.16, 12.1, 6.83], [3.85, 12.64, 13.95], [6.9, 12.15, 10.88], [3.88, 12.32, 5.33], [7.41, 6.57, 0.91], [8.53, 3.0, 0.79], [12.96, 12.19, 12.83], [10.28, 13.0, 4.08], [5.44, 4.9, 6.61], [14.16, 13.21, 3.71], [4.27, 0.88, 0.24], [4.37, 8.46, 5.61], [11.15, 9.23, 4.55], [2.45, 1.16, 6.32], [13.26, 10.15, 1.24], [14.15, 1.06, 11.5], [4.55, 0.54, 10.96], [7.85, 1.9, 8.4], [13.19, 8.19, 11.61], [6.36, 5.57, 3.96], [14.85, 11.52, 9.6], [11.12, 10.9, 8.97], [13.22, 5.78, 6.3], [11.14, 4.97, 10.17], [6.93, 3.4, 12.09], [14.65, 6.68, 2.43], [12.62, 4.29, 14.78], [2.44, 10.06, 1.84], [0.55, 0.3, 9.1], [10.81, 5.9, 2.79], [6.23, 9.82, 13.88], [9.59, 11.49, 0.68], [1.26, 7.45, 8.45], [11.1, 0.79, 13.94], [4.04, 4.36, 9.6]]}}, "density": {"method": "The volume that VASP's r²SCAN+rVV10 gave after the learned potential's quench.", "known_error": "It was about 4% under the measured density in 32 chalcogenide glasses and films.", "g_per_cm3": 5.15}, "thermal_conductivity": {"method": "Calculated by the harmonic theory of Allen and Feldman, in r²SCAN+rVV10 without spin, by our plane-wave PAW DFT code. That relaxed the cell's atoms again at its volume, to 0.003 eV/Å, and found its force constants by perturbation theory, at 420 eV and Γ. They were interpolated to 4×4×4 wavevectors. The long-ranged forces of the Born charges are left out in this cell, where the filled and empty levels at that k-point, which may be a defect's, lie within 0.5 eV, and the levels there are smeared by 0.05 eV. A mode's diffusivity sums its couplings to the others by the heat flux, and we gave that sum's delta function a Gaussian's standard deviation of 0.33 meV, which is four spacings of the lower half of the modes. The modes have Bose–Einstein statistics, and the structure is frozen at every temperature. Anharmonicity, the long free paths of sound waves, any electrons' heat and a film's interfaces are left out.", "known_error": "It usually reads low, and it failed its check on changes. For about 35 chalcogenide glasses and films at room temperature, it gave a median of about 0.75 of the measured value, and 0.6 to 1.15 for eight in ten. Most bulk selenides read about 0.7, as did Ge₂Sb₂Te₅, the best-measured film, while one laboratory's films and two Te-rich glasses mostly read high. It followed the changes among bulk Ge–Ga–Se glasses, but among like tellurides it did worse than assuming none. Other temperatures are unchecked, and many such glasses soften or crystallise below 600 K.", "at_300_k_w_per_m_k": 0.115, "along_x_y_and_z_at_300_k_w_per_m_k": [0.113, 0.111, 0.121], "by_temperature_w_per_m_k": {"100 K": 0.108, "150 K": 0.112, "200 K": 0.114, "250 K": 0.115, "300 K": 0.115, "400 K": 0.116, "500 K": 0.116, "600 K": 0.116}}, "run_times": ["r²SCAN+rVV10 relaxation, perturbation theory and Allen–Feldman sums in our DFT code (100 atoms): 3,250 s on 16 vCPUs (AMD EPYC)."]}